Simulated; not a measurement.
{"series": "Cd on Sr's site in different crystals", "what_changes": "the host, in order of its band gap", "about": "These values are gathered from the members' own records, and the series may have further members that aren't given here. A pair of members is compared in the methods that have both. The methods disagree on it if two put it in opposite orders, each by more than any stated margin, and it's otherwise too close to tell if one is within that margin. Signs are counted likewise. A percentage is null where the mean size is within the margin. Agreement between methods doesn't show that they're right.", "quantities": [{"quantity": "formation energy from the elements at 0 K, with the Fermi level in mid-gap, in eV", "methods_and_checks": ["The guest comes from its element at 0 K, and any atom that it replaces returns to its own, so no compound limits their chemical potentials. The Fermi level is in the middle of HSE06's gap, and each method has its own lowest charge there. The elements have r²SCAN's structures and magnetic orders in each method, but for weak moments and moves worth under 0.05 eV, and any change that r²SCAN found in a larger supercell is added in each. Unless it's noted otherwise, the r²SCAN and rev-vdW-DF2 values are VASP's, shifted by our DFT code's difference from it on single points in r²SCAN. The HSE06 value comes from the same code and supercells as its levels, with no dispersion forces. The rev-vdW-DF2 value comes from single points in VASP on r²SCAN's structures and spins, at each charge within 0.5 eV of the lowest in r²SCAN. HSE06's and rev-vdW-DF2's formation energies haven't been checked against measurements."], "members": [{"member": "SrTiO3 (Pm-3m)", "note": "The host is probably unstable at 0 K.", "r²SCAN": 5.24, "HSE06": 5.16, "rev-vdW-DF2": 5.26}, {"member": "SrBi2Ta2O9 (Cmc2_1)", "r²SCAN": 4.97, "HSE06": 4.96, "rev-vdW-DF2": 5.03}], "agreement": {"margin": 0.1, "all methods": {"on_each_member's_sign": {"agree": 2, "disagree": 0}, "on_each_pair's_order": {"agree": 1, "disagree": 0}}, "HSE06 against r²SCAN": {"on_each_member's_sign": {"agree": 2, "disagree": 0}, "on_each_pair's_order": {"agree": 1, "disagree": 0}, "mean_difference": -0.045, "mean_absolute_difference_as_percent_of_the_mean_size": 0.9, "mean_absolute_difference_in_changes_between_members_as_percent_of_their_mean_size": 25.9}, "rev-vdW-DF2 against r²SCAN": {"on_each_member's_sign": {"agree": 2, "disagree": 0}, "on_each_pair's_order": {"agree": 1, "disagree": 0}, "mean_difference": 0.04, "mean_absolute_difference_as_percent_of_the_mean_size": 0.8, "mean_absolute_difference_in_changes_between_members_as_percent_of_their_mean_size": 14.8}}}]}